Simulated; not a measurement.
{"formula": "K4NaNp3O8", "space_group": "R-3m", "property": "orbital make-up of the electronic states", "method": {"name": "r²SCAN+U (U = 1 eV on Np), with Löwdin's projections of the states", "program": "dft", "known_error": "We haven't tested it with a U on an f shell, and without a U another choice of orbitals often changes a share by 10 to 60% of itself, and typically moves a centre by 0.1 eV, or by 0.3 for an early metal's d and 0.7 for a metal's p."}, "notes": ["The DFT code projects the states on free atoms' orbitals, made orthogonal by Löwdin's method, and our own script averages over energy, so counts and shares are approximate.", "A shell's centre is the mean energy of the middle 80% of its filled states, over all its element's atoms, and its marks are the means around their 10% and 90% points. Its count includes its share of the bonds, so a formally empty shell has one too.", "What a shell has below the lowest energy that is counted, as in the 2s bands of N, O and F, is left out, so its count can be short.", "Energies are from the Fermi level, and states are counted down to −12 eV, or −17 for K 3p. A shell may have gaps between its marks, so its centre is a mean and needn't be a level. Weight in a distant band can pull a mark far out, and the centre too.", "The U lowers the filled states of the shell that it acts on and raises the empty ones, so these figures depend on its size.", "In reality the 5f states of Np are much changed by spin–orbit coupling and by correlation, which are left out, so their figures are only a rough guide.", "Densities of states are of both spins, and are converged to about 5%, except beside narrow peaks and in dips. Those at the Fermi level are averaged over about 0.1 eV, so beside a steep edge they take in its tail.", "The empty d shell of K isn't projected on, though those of Ca, Sr and Ba are. So the other atoms' figures take in part of that weight, and can read up to about a fifth higher than they would beside one of those three.", "The rest of the states lies in shells that aren't named, such as most elements' outer s, or in no orbital, as between the atoms. Most metals' empty p shells aren't projected on, so their neighbours' counts and shares take in part of that weight.", "The d shell of Np is wide enough to take in part of the neighbours' states, so its weight in the filled states and at the Fermi level can be too high.", "The remaining notes are on the crystal's structure and ground state.", "The ground state's moments on neptunium are the spins alone, without the orbital moments that spin–orbit coupling brings. The real moments on neptunium, and their order, may be quite different, or they may vanish.", "The ground state's two gaps alone don't show whether spin–orbit coupling has inverted the bands.", "r²SCAN+U can choose the wrong magnetic order, or give one to a crystal that really has none."], "caution": "The crystal's structure or ground state is in some doubt; see the notes after the results.", "structure": {"cell": {"a": 7.088, "c": 18.58}, "sites": [["K", "3a", 0, 0, 0], ["K", "9e", 0.5, 0, 0], ["Na", "3b", 0, 0, 0.5], ["Np", "9d", 0.5, 0, 0.5], ["O", "6c", 0, 0, 0.2328], ["O", "18h", 0.1534, 0.8466, 0.104]], "relaxed_in": "r²SCAN+U (U = 1 eV on Np)", "starting_structure": "a calculated one from the Alexandria database"}, "values": {"filled_shells": {"K 3p": {"electrons_per_atom": 5.9, "centre_eV": -15.6, "lower_mark_eV": -16.0, "upper_mark_eV": -14.9}, "Np 6d": {"electrons_per_atom": 1.4, "centre_eV": -5.1, "lower_mark_eV": -5.9, "upper_mark_eV": -3.9}, "Np 5f": {"electrons_per_atom": 3.9, "centre_eV": -2.01, "lower_mark_eV": -4.4, "upper_mark_eV": -0.9}, "O 2p": {"electrons_per_atom": 4.9, "centre_eV": -4.47, "lower_mark_eV": -5.6, "upper_mark_eV": -3.6}}, "states_at_the_fermi_level_per_eV_per_atom": 0.13, "mean_states_per_eV_per_atom_in_ranges_from_the_fermi_level": {"−1.5 to 0 eV": 0.18, "−0.3 to 0 eV": 0.2, "0 to 0.3 eV": 0.14, "0 to 1.5 eV": 0.37}, "shares_at_the_fermi_level_percent": {"Np 5f": 86, "O 2p": 6, "Np 6d": 5, "the rest": 3}, "states_at_the_fermi_level_per_eV_per_atom_of_its_element": {"Np 6d": 0.036, "Np 5f": 0.61, "O 2p": 0.015}}, "ground_state": {"method": "r²SCAN+U", "program": "dft", "energy_above_hull_meV_per_atom": 41, "magnetic_order": "ferromagnetic", "kind_of_order_is_decided_in_this_method": false}, "notes_on_the_results": {"notes": ["Within 1.5 eV of the Fermi level the density of states, per eV and atom and averaged over about 0.1 eV, is highest (1.08) at the upper end of that range. Unaveraged, it is under 0.002, as in a gap or a very light band, from about −1.03 to −0.33 eV.", "The remaining notes are on the crystal's structure and ground state.", "The magnetic order is undecided, since the lowest states are too close to rank with confidence.", "The electrons with a U may settle in several states, and this is the lowest that a search found in this cell.", "The crystal comes out as a metal with its U, which suits insulators: a U favours moments, and an order of charges or orbitals that would open a gap can be missed."]}, "run_times": {"this_property": ["r²SCAN+U single point with density of states (16 atoms, 6×6×6 k-mesh, 11×11×11 k-mesh for the density of states, spin-polarised): 96 s on 16 vCPUs (Intel Xeon)."]}}